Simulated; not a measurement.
{"formula": "Y4GeTe3", "space_group": "Cmmm", "property": "band gap", "method": {"name": "HSE06, without phonons or spin–orbit coupling, but for the values that name the coupling", "program": "dft", "known_error": "In our tests HSE06 closed several narrow gaps, of up to 0.3 eV, and an optical one of 0.75 eV. A zero can also be false where the real crystal has a lower symmetry."}, "notes": ["The calculation keeps the crystal's symmetry, so it could miss a gap that needs orbitals or charges to order, or atoms to pair."], "values": {"band_gap_eV": 0.0, "band_gap_with_spin_orbit_eV": 0.0}, "structure": {"cell": {"a": 8.679, "b": 12.172, "c": 4.273}, "sites": [["Y", "4g", 0.276, 0, 0], ["Y", "4j", 0, 0.2659, 0.5], ["Ge", "2c", 0.5, 0, 0.5], ["Te", "2d", 0, 0, 0.5], ["Te", "4e", 0.25, 0.25, 0]], "relaxed_in": "r²SCAN+rVV10", "starting_structure": "a calculated one from the Alexandria database"}, "ground_state": {"method": "r²SCAN+rVV10", "program": "dft", "energy_above_hull_meV_per_atom": 4, "band_gap_eV": 0.0, "band_gap_with_spin_orbit_eV": 0.0, "magnetic_order": "none"}, "notes_on_the_results": {"notes": ["When HSE06 is made self-consistent with spin–orbit coupling, there is still no gap."]}, "run_times": {"this_property": ["HSE06 single point with band energies (8 atoms, 105 k-points, bands at 7 k-points): 29 s on 16 vCPUs (AMD EPYC).", "r²SCAN+SOC single point with band energies (8 atoms, 120 k-points, with a search for the band edges over many further k-points): 16 s on 16 vCPUs (AMD EPYC).", "HSE06+SOC single point with band energies (8 atoms, 105 k-points, bands at 2 k-points): 2.2 min on 32 vCPUs (AMD EPYC).", "r²SCAN single point, 2 runs (8 atoms): 8 s (54 k-points) and 20 s (384 k-points) on 4 vCPUs (AMD EPYC).", "r²SCAN single point with band energies (8 atoms, 224 k-points, bands at 168 k-points): 6 s on 16 vCPUs (AMD EPYC).", "Together these used 87 vCPU-minutes."]}}